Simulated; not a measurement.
{"material": "amorphous Si₄O₅N₂", "defect": "interstitial Cl", "method": "These results are calculated by density functional theory, in the hybrid HSE06 unless a key names another functional. The film is modelled by 6 periodic cells, with no surface, which were chosen from 32 for a low energy, a wide gap and few dangling bonds. First learned NEP potentials quenched them from the melt at about 4 K/ps and a chosen density, with springs against gas molecules, and the learned PET-MAD-S 1.6 annealed those. r²SCAN then aged each by keeping whichever of over 100 local disturbances lowered it, and r²SCAN+rVV10 relaxed it to zero stress. Plain r²SCAN then relaxed its atoms once more. Each site is a random hollow of a cell. The film only relaxes about the defect, and isn't melted or annealed with it, so an impurity that was there during growth may be bonded otherwise. The search can move the defect by a bond or more, and to another place at each charge. Our plane-wave PAW DFT code relaxed each charge at fixed volume and spin, first in r²SCAN (500 eV) from distorted starts and from the neighbouring charges' structures, and then in HSE06 (450 eV) from the best of those, at the k-point (¼, ¼, ¼), with Γ too for the band edges. Spin–orbit coupling and zero-point motion are left out. Charged cells have Kumagai and Oba's correction, and vertical levels that of Gake et al., both in our own code, with the film's dielectric constants from perturbation theory in r²SCAN, at Γ in one to three of its cells.", "known_error": "In our tests, mostly on vacancies, H and main-group guests in oxides and nitrides, a site's thermodynamic level in HSE06 moved by 0.05 eV in VASP at the same structures (root mean square), by 0.2 in a cell four times as large, and by 0.2 with 60% more starts, which moved a mean of six sites by 0.1. Most hardly moved, and a few by 1 eV or more. Those starts moved HSE06's vertical levels by 0.4 eV, and formation energies in both HSE06 and r²SCAN by 0.2, apart from two sites in Si₃N₄. Where we compared them, HSE06's gaps of such cells lay from about 1.5 eV under measured ones (SiO₂ and AlN) to about 1 over (Nb₂O₅), so whether a level near an edge is in a real film's gap isn't settled.", "check_against_measurements": "We found no measured level of an identified defect in an amorphous nitride. In HSE06, eleven vertical levels in amorphous oxides were 0.9 eV from measured absorption, photoemission and detrapping energies (root mean square), which misses our bar of 0.6, though an absorption also has the attraction that these leave out. The error in a change was 1.2 eV, against 2.1 for predicting none. HSE06's thermodynamic levels in two silicate glasses failed against redox potentials in melts: under 80% of pairs were in order, and changes were worse than predicting none. A melt compensates each charge and these cells don't, and the errors follow the defect's charge, by about 1 eV for each unit.", "warnings": ["Some of these results are doubtful; see the notes after them."], "definitions": "A level is the Fermi level at which two relaxed charges are equal in energy, whatever barrier lies between them. A vertical level keeps the atoms of its first charge, and has no attraction between electron and hole. Each method's edges are its own highest filled and lowest empty levels of the same cell with nothing added. They can be tail states, and they and the film's own traps can lie on the miscoordinated atoms that a fast quench leaves. U is the level at which a charge gains an electron less that at which it loses one. It is given only at sites where every carrier is on or beside the defect, so its mean needn't be the difference of the mean levels. A carrier counts as spread if under about half of it lies in a sphere of 15 atoms' volume. So small a cell can't hold a shallow, hydrogen-like state. A state with no unpaired electron is spin-restricted. Each method has its own state of each charge, which is the lowest that it found, except that one with a spread carrier has to be 0.7 eV lower to count, and one with a carrier trapped elsewhere 0.5 eV. Charges that weren't tried can be lower, as the film itself can trap further carriers. A bond is any contact within 0.45 Å of the covalent radii's sum that no third atom bridges at over 80°. Formation energies have the Fermi level at the method's own valence edge, and exchange atoms with Cl₂ molecules. They leave out what the glass itself gained, where undoing the defect shows a gain. An atom's spin or share is that in its Voronoi cell.", "charges_tried": ["+1", "0", "−1"], "site": "4 of 6", "place_angstrom": [3.19, 2.7, 2.53], "the_host_cells_atoms_by_number_of_bonds_in_r2scan": {"N": {"3": 20}, "O": {"2": 50}, "Si": {"4": 40}}, "structure_before_relaxing_made_from_the_r2scan_host": {"lattice_angstrom": [[11.634, 0.081, 0.13], [0.072, 10.887, 0.218], [0.131, 0.229, 11.407]], "positions_angstrom": {"N1": [5.5, 7.4, 11.11], "N2": [5.78, 10.94, 4.86], "N3": [0.69, 7.97, 0.64], "N4": [2.12, 9.98, 9.23], "N5": [9.8, 7.62, 12.07], "N6": [10.91, 5.09, 2.33], "N7": [3.94, 0.5, 9.6], "N8": [4.57, 8.75, 9.26], "N9": [9.28, 4.69, 0.34], "N10": [4.95, 4.87, 10.03], "N11": [6.13, 4.45, 7.3], "N12": [11.59, 7.49, 3.46], "N13": [0.51, 0.34, 4.69], "N14": [11.84, 6.14, 11.01], "N15": [1.89, 5.86, 1.93], "N16": [-0.2, 3.01, 0.3], "N17": [7.74, 4.02, 9.64], "N18": [2.92, 6.78, 10.64], "N19": [6.68, 0.52, 10.71], "N20": [10.61, 3.16, 5.19], "O21": [3.92, 6.02, 3.93], "O22": [7.98, 4.08, 4.97], "O23": [8.92, 4.46, 7.3], "O24": [6.73, 4.95, 0.52], "O25": [9.63, 2.28, 8.35], "O26": [8.79, 9.92, 0.2], "O27": [10.57, 6.12, 5.68], "O28": [1.85, 9.17, 4.85], "O29": [2.54, 2.8, 7.56], "O30": [9.46, 2.97, 2.76], "O31": [3.2, 11.35, 3.69], "O32": [6.92, 0.56, 2.13], "O33": [2.06, 4.56, 9.42], "O34": [8.93, 7.74, 4.4], "O35": [6.54, 7.03, 8.44], "O36": [5.43, 2.13, 3.46], "O37": [8.08, 1.61, 4.38], "O38": [3.67, 5.8, 7.96], "O39": [4.35, 5.2, 1.32], "O40": [0.36, 2.37, 2.86], "O41": [11.3, 8.68, 9.73], "O42": [5.16, 6.63, 6.15], "O43": [5.59, 2.44, 9.02], "O44": [0.9, 9.08, 7.18], "O45": [1.57, 0.88, 11.17], "O46": [10.46, 4.46, 9.43], "O47": [3.73, 4.32, 5.83], "O48": [0.88, 5.04, 4.41], "O49": [5.04, 1.81, 0.3], "O50": [1.63, 2.74, 5.1], "O51": [3.3, 9.46, 11.58], "O52": [7.85, 8.63, 2.26], "O53": [4.09, 7.69, 2.33], "O54": [0.49, 4.34, 7.08], "O55": [3.92, 1.74, 5.64], "O56": [10.64, 1.11, 10.55], "O57": [4.25, 10.2, 7.05], "O58": [8.82, 10.91, 9.17], "O59": [4.41, 8.71, 4.84], "O60": [7.68, 6.39, 6.2], "O61": [1.29, 9.88, 2.48], "O62": [11.31, 11.01, 8.44], "O63": [7.36, 8.97, 9.81], "O64": [6.49, 8.84, 6.5], "O65": [10.79, 8.93, 5.56], "O66": [0.68, 2.49, 9.22], "O67": [7.64, 2.49, 0.63], "O68": [10.43, 9.51, 2.14], "O69": [8.31, 6.04, 2.57], "O70": [6.32, 7.25, 3.83], "Si71": [7.95, 4.17, 11.35], "Si72": [6.58, 1.28, 0.72], "Si73": [6.5, 7.27, 6.83], "Si74": [11.42, 4.7, 5.72], "Si75": [4.72, 7.48, 3.86], "Si76": [5.26, 1.36, 10.18], "Si77": [3.51, 6.12, 2.35], "Si78": [9.15, 8.89, 1.35], "Si79": [1.83, 10.48, 3.87], "Si80": [2.94, 2.93, 6.01], "Si81": [4.4, 1.12, 4.25], "Si82": [6.09, 8.05, 9.62], "Si83": [3.78, 10.1, 8.61], "Si84": [0.57, 9.61, 8.66], "Si85": [5.26, 9.67, 5.84], "Si86": [7.92, 10.36, 10.37], "Si87": [3.96, 8.17, 10.79], "Si88": [9.54, 5.86, 1.53], "Si89": [7.63, 4.78, 6.4], "Si90": [11.87, 8.76, 2.27], "Si91": [5.44, 5.73, 11.47], "Si92": [0.53, 9.64, 5.71], "Si93": [7.81, 7.39, 3.3], "Si94": [6.11, 3.98, 9.0], "Si95": [10.92, 4.71, 10.96], "Si96": [0.54, 5.82, 3.02], "Si97": [-0.7, 3.27, 1.98], "Si98": [10.08, 0.9, 9.03], "Si99": [10.47, 7.53, 4.8], "Si100": [3.39, 5.48, 9.53], "Si101": [2.67, 10.72, 10.69], "Si102": [0.36, 1.9, 10.71], "Si103": [11.21, 7.77, 11.09], "Si104": [0.3, 2.05, 4.48], "Si105": [6.72, 1.08, 3.67], "Si106": [1.36, 3.61, 8.29], "Si107": [9.04, 2.97, 4.35], "Si108": [9.17, 3.78, 8.72], "Si109": [1.47, 6.44, 0.34], "Si110": [4.63, 5.24, 6.79], "Cl111": [3.19, 2.7, 2.53]}}, "gap_in_hse06_ev": 5.61, "gap_in_r2scan_ev": 4.63, "levels": [{"charges": "+1/0", "above_valence_edge_in_hse06_ev": 1.2, "below_conduction_edge_in_hse06_ev": 4.41, "above_valence_edge_in_r2scan_ev": 0.3}, {"charges": "0/−1", "above_valence_edge_in_hse06_ev": 1.5, "below_conduction_edge_in_hse06_ev": 4.11, "above_valence_edge_in_r2scan_ev": 0.88}], "vertical_levels": [{"from_charge": "+1", "to_charge": "0", "above_valence_edge_in_hse06_ev": 4.36, "below_conduction_edge_in_hse06_ev": 1.24}, {"from_charge": "0", "to_charge": "−1", "above_valence_edge_in_hse06_ev": 3.34, "below_conduction_edge_in_hse06_ev": 2.27}], "u_by_charge_in_hse06_ev": {"0": 0.3}, "states_in_hse06": [{"charge": "+1", "unpaired_electrons": 0, "carriers": "on or beside the defect", "lowest_of_the_charges_tried_at_fermi_levels": "below 1.20 eV", "formation_energy_in_hse06_ev": 0.13, "formation_energy_in_r2scan_ev": 0.63, "correction_included_in_hse06_ev": 0.47, "bonds_of_the_added_Cl": "N at 1.77 Å", "new_bonds_between_anions": ["N16–Cl111 at 1.77 Å"], "other_minima": [{"uncorrected_energy_over_this_in_hse06_ev": 1.16, "unpaired_electrons": 2, "carriers": "some trapped elsewhere in the film"}], "unpaired_electrons_tried_in_either_method": [0, 2], "starts": {"HSE06": 2, "r²SCAN": 18}, "largest_force_ev_per_angstrom": 0.008, "relaxed_positions_of_atoms_that_moved_over_0.15_angstrom": {"N9": [9.37, 4.52, 0.42], "N16": [0.02, 3.03, 0.33], "O45": [1.43, 0.72, 11.09], "O56": [10.48, 1.35, 10.58], "O62": [11.32, 11.04, 8.66], "Si97": [-0.78, 3.32, 2.1], "Cl111": [1.75, 3.27, 0.65]}}, {"charge": "0", "unpaired_electrons": 1, "carriers": "on or beside the defect", "lowest_of_the_charges_tried_at_fermi_levels": "above 1.20 eV and below 1.50 eV", "formation_energy_in_hse06_ev": 1.33, "formation_energy_in_r2scan_ev": 0.94, "bonds_of_the_added_Cl": "none", "atoms_with_most_spin": [{"atom": "Cl111", "spin": 0.61}, {"atom": "N16", "spin": 0.33, "from_the_added_atom_angstrom": 2.5, "bonds": "Si at 1.76, Si at 1.79, Si at 1.79 Å"}], "other_minima": [{"uncorrected_energy_over_this_in_hse06_ev": 0.11, "unpaired_electrons": 1}], "unpaired_electrons_tried_in_either_method": [1], "starts": {"HSE06": 2, "r²SCAN": 25}, "largest_force_ev_per_angstrom": 0.025, "relaxed_positions_of_atoms_that_moved_over_0.15_angstrom": {"O33": [2.03, 4.65, 9.27], "O45": [1.45, 0.72, 11.12], "Cl111": [2.26, 3.16, 0.59]}}, {"charge": "−1", "unpaired_electrons": 0, "lowest_of_the_charges_tried_at_fermi_levels": "above 1.50 eV", "formation_energy_in_hse06_ev": 2.82, "formation_energy_in_r2scan_ev": 1.82, "correction_included_in_hse06_ev": 0.21, "bonds_of_the_added_Cl": "Si at 2.19 Å", "unpaired_electrons_tried_in_either_method": [0], "starts": {"HSE06": 1, "r²SCAN": 17}, "largest_force_ev_per_angstrom": 0.009, "relaxed_positions_of_atoms_that_moved_over_0.15_angstrom": {"O31": [3.28, 11.12, 3.76], "O36": [5.72, 2.25, 3.47], "O37": [8.19, 1.51, 4.42], "O50": [1.5, 2.7, 5.26], "Si81": [4.35, 1.41, 4.0], "Cl111": [3.21, 2.88, 2.83]}}], "notes_on_the_results": {"warnings": ["HSE06 often shares a hole between two O in silica, as at five of our six sites of Al there, where spin resonance finds it on one."]}}